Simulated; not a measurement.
{"formula": "CrRh3", "space_group": "Pm-3m", "property": "vacancy", "of": {"defect": "Cr vacancy", "charge": 0}, "method": {"name": "r²SCAN supercell, relaxed in a fixed cell", "program": "dft", "known_error": "In 25 pure metals the vacancy's energy was 0.3 eV from the measured one on average and up to 1.1 eV off; no alloy or metallic compound was checked, and of magnetic compounds only two oxides, whose O vacancies were 0.3 and 0.9 eV too high."}, "notes": ["It is in an antiferromagnetic supercell of 48 atoms that repeats every 9.3 Å.", "In the compound the chemical potential of Cr is at most its element's, and wherever it is lower, the vacancy costs less by as much.", "The remaining notes are on the crystal's structure and ground state.", "r²SCAN can give a metal moments that are too large, or that the real one lacks, and can choose the wrong order."], "values": {"formation_energy_with_its_atom_put_in_its_element_eV": 2.35, "the_same_with_no_atom_moved_eV": 2.37, "element_as": "antiferromagnetic bcc Cr (space group Im-3m)", "change_of_net_moment_muB": 2.8}, "structure": {"cell": {"a": 3.784}, "sites": [["Cr", "1a", 0, 0, 0], ["Rh", "3c", 0, 0.5, 0.5]], "relaxed_in": "r²SCAN", "starting_structure": "a calculated one from the Materials Project"}, "ground_state": {"method": "r²SCAN", "program": "dft", "energy_above_hull_meV_per_atom": 0, "magnetic_order": "antiferromagnetic"}, "notes_on_the_results": {"notes": ["Relaxing moves the nearest atoms: 12 Rh by 0.01 Å inwards on average.", "A learned potential (PET-OMat) gave DFT its first guess, and found no other low minimum by pushing the atoms around this vacancy.", "The remaining notes are on the crystal's structure and ground state.", "An estimate puts this formula's other structure higher. It rests on a stored DFT result in the DFT code's r²SCAN."]}, "run_times": {"this_property": ["The learned potential PET-OMat, relaxations of a supercell with a vacancy (47 atoms, 1 defect position): 30 s on 16 vCPUs (AMD EPYC).", "r²SCAN relaxation in a fixed cell, 2 runs (3×3×3 k-mesh, spin-polarised, 4 steps): 59 s (47 atoms) and 61 s (48 atoms) on 16 vCPUs (AMD EPYC).", "r²SCAN single point, 3 runs (spin-polarised): from 40 s (47 atoms, 3×3×3 k-mesh) to 3.6 min (47 atoms, 240 k-points) on 16 vCPUs (AMD EPYC), summing to 5.6 min.", "r²SCAN single point (8 atoms, 162 k-points, spin-polarised): 12 s on 4 vCPUs (AMD EPYC).", "Together these used 2.2 vCPU-hours.", "Its runs, timed or not, include those on the perfect crystal, but not any shared ones behind its element's energy."]}}